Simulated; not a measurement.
{"formula": "AgMn3(H2AsO4)(AsO4)2", "space_group": "C2/c", "property": "relaxed structure and formation energy", "method": {"name": "r²SCAN+U (U = 1.7 eV on Mn)", "program": "dft", "known_error": "On oxides and halides with a U in our tests, it missed measured formation enthalpies by 0.03 eV per atom and volumes by 1% on average. Its competing phases and elements may have used any of our builds. Put on one zero, their energies agreed within 0.13 meV per atom in nine of ten, but about one magnetic run in fifty ended in another state."}, "notes": ["The hull is built from a list of measured and predicted phases of these elements, in the same method. Most of those were relaxed by a learned potential and then loosely by DFT, which in a few left the potential's cell as it was.", "The energies of the metals with a U, and of O₂, F₂ and Cl₂, each have a shift that is fitted to measured formation enthalpies.", "A label such as Mn1 counts that element's sites, in the structure's order.", "Our list of phases has no other structure of this formula, so none was compared.", "In our tests on oxides of divalent Mn or Ni, the gap in r²SCAN with a U was mostly too narrow, by up to 1.8 eV.", "r²SCAN+U can choose the wrong magnetic order, or give one to a crystal that really has none."], "caution": "Some of these results are doubtful; see the notes after them.", "values": {"formation_energy_eV_per_atom": -1.572, "energy_above_hull_meV_per_atom": 0, "band_gap_eV": 1.92, "gap_is_direct": false, "least_direct_gap_eV": 2.22, "density_g_per_cm3": 4.6, "volume_Å3_per_atom": 11.89, "magnetic_order": "antiferromagnetic", "kind_of_order_is_decided_in_this_method": false, "net_moment_μB_per_formula_unit": 0.0, "dimensions_of_bonding": 3, "is_polar": false, "nearest_neighbours_Å": {"H–O": 1.08, "As–O": 1.67, "Mn–O": 2.11, "Ag–O": 2.39}, "neighbours": {"Ag": "6 O (2 at 2.39, 2 at 2.46 and 2 at 2.89 Å) [distorted AgO₆ trigonal prism; 4 more O at 3.39 to 3.43 Å]", "Mn1": "6 O (2 at 2.18, 2 at 2.21 and 2 at 2.23 Å) [MnO₆ octahedron, angles 77 to 109°]", "Mn2": "6 O at 2.11 to 2.24 Å [MnO₆ octahedron, angles 78 to 108°]", "H": "2 O at 1.08 and 1.39 Å (168° apart)", "As1 and As2": "4 O at 1.67 to 1.72 Å [AsO₄ tetrahedron, angles 106 to 114°]", "O1 and O6": "1 As at 1.67 to 1.69 Å and 2 Mn at 2.17 to 2.21 Å", "O2": "1 H at 1.08 Å, 1 As at 1.72 Å and 1 Mn at 2.24 Å (As–O–Mn 122°)", "O3": "1 H at 1.39 Å, 1 As at 1.70 Å and 1 Mn at 2.18 Å (As–O–Mn 123°)", "O4": "1 As at 1.70 Å, 1 Mn at 2.11 Å (As–O–Mn 134°) and 2 Ag at 2.39 and 2.46 Å", "O5": "1 As at 1.69 Å, 2 Mn at 2.16 and 2.23 Å and 1 Ag at 2.89 Å"}, "shortest_distances_of_other_pairs_Å": {"Mn–Mn": 3.29, "Ag–Mn": 3.36, "Ag–Ag": 3.46}, "lowest_mixture_of_other_formulas": [{"formula": "Mn2As2O7", "space_group": "C2/m", "share_of_atoms": 0.524, "formation_energy_eV_per_atom": -1.753, "structure_is_from": "the Materials Project"}, {"formula": "MnAsO4·H2O", "space_group": "C2/c", "share_of_atoms": 0.429, "formation_energy_eV_per_atom": -1.519}, {"formula": "Ag", "share_of_atoms": 0.048}], "energy_above_that_mixture_meV_per_atom": -2}, "measured": ["Measured at an unlisted temperature: a = 12.397 Å, b = 12.707 Å, c = 6.890 Å and β = 113.57° (Stock and Bein, Solid State Sciences 5, 1207, 2003; COD 1535162). The relaxed volume is 0.4% larger. In the measured cell, the relaxed fractional coordinates put every atom but H within 0.16 Å of its measured place, and every H within 0.54 Å. A measured place of H is often rough, above all where it was found with X-rays, which hardly see H and put it too near the atom that it is bonded to.", "Measured: volume 11.84 Å³/atom (diffraction)."], "structure": {"cell": {"a": 12.411, "b": 12.693, "c": 6.916, "beta": 113.56}, "sites": [["Ag", "4e", 0, 0.0039, 0.25], ["Mn", "4e", 0, 0.712, 0.25], ["Mn", "8f", 0.1999, 0.1584, 0.6114], ["H", "8f", 0.1133, 0.4834, 0.2973], ["As", "4e", 0, 0.3183, 0.25], ["As", "8f", 0.2209, 0.1174, 0.1144], ["O", "8f", 0.0341, 0.247, 0.4697], ["O", "8f", 0.1145, 0.4002, 0.2692], ["O", "8f", 0.1357, 0.4093, 0.835], ["O", "8f", 0.1496, 0.0013, 0.0999], ["O", "8f", 0.1523, 0.1776, 0.8778], ["O", "8f", 0.2113, 0.1902, 0.311]], "relaxed_in": "r²SCAN+U (U = 1.7 eV on Mn)", "before_relaxation": {"source": "a measured one from the Crystallography Open Database", "space_group": "C2/c", "cell": {"a": 12.397, "b": 12.707, "c": 6.89, "beta": 113.57}, "sites": [["Ag", "4e", 0, 0.0162, 0.25], ["Mn", "4e", 0, 0.7168, 0.25], ["Mn", "8f", 0.2051, 0.1588, 0.6166], ["H", "8f", 0.08, 0.465, 0.229], ["As", "4e", 0, 0.3155, 0.25], ["As", "8f", 0.2189, 0.1159, 0.1132], ["O", "8f", 0.0347, 0.242, 0.4687], ["O", "8f", 0.1131, 0.3966, 0.2692], ["O", "8f", 0.1362, 0.4085, 0.8366], ["O", "8f", 0.1498, 0.0001, 0.098], ["O", "8f", 0.1536, 0.177, 0.879], ["O", "8f", 0.2119, 0.1877, 0.3114]]}}, "notes_on_the_results": {"notes": ["DFT reaches this structure both by itself and after a learned potential has taken the relaxation's first steps. No distortion of lower symmetry was looked for, except any that an order of spins or orbitals brings, so the crystal may be unstable against one.", "Through its 6 O, Ag shares edges with 2 Ag, 3 Mn and 2 As, and corners with 2 Mn and 2 As. Through its 6 O, Mn1 shares edges with 1 Ag and 2 Mn, and corners with 6 As. Through its 6 O, Mn2 shares edges with 1 Ag and 2 Mn, and corners with 1 Ag and 6 As. Through its 4 O, As1 shares corners with 6 Mn. Through its 4 O, As2 shares an edge with 1 Ag, and corners with 1 Ag and 6 Mn.", "The formation energy is relative to fcc Ag, Mn's fitted energy, H₂ molecules, black As (not its usual form) and O₂'s fitted energy.", "The relaxed crystal is itself among the listed phases, one from the Materials Project, and the Materials Project or the COD lists a sample in its space group.", "The magnetic order is undecided, since the lowest states are too close to rank with confidence.", "The gap depends on the order: in r²SCAN+U and on the same k-points, another state, with a net moment of 5.0 μB per formula unit, has a gap that is 0.14 eV narrower.", "Occupations of the d shells' natural orbitals, out of 1 for each spin, with U = 1.7 eV on Mn: Mn1, majority 1.00 × 3, 0.99 × 2 and minority 0.08, 0.07, 0.02 × 3; Mn2, majority 1.00 × 3, 0.99 × 2 and minority 0.09, 0.07, 0.03, 0.02 × 2.", "The band gap is indirect, from the zone-boundary point k = (0.5, 0.5, −0.5) to Γ. The least direct gap lies at Γ. Here k is in the reciprocal axes of the conventional cell."]}, "run_times": {"relaxation_and_ground_state": ["The learned potential PET-OMat, first guess at the structure, which DFT may not use (42 atoms): 13 s on 4 vCPUs (AMD EPYC).", "r²SCAN+U single point, 26 runs (spin-polarised): from 10 s (42 atoms, 12 k-points, light settings) to 1.9 min (42 atoms, 96 k-points) on 16 vCPUs (AMD EPYC), summing to 12 min.", "r²SCAN+U relaxation, 2 runs (42 atoms, spin-polarised): 34 s (12 k-points, 9 steps) and 40 s (18 k-points, 8 steps) on 16 vCPUs (AMD EPYC).", "r²SCAN+U single point with band energies, 2 runs (42 atoms, 96 k-points, spin-polarised): 2.5 min (bands at 29 k-points) and 4.0 min (bands at 109 k-points) on 16 vCPUs (AMD EPYC).", "Together these used 5.4 vCPU-hours."]}}